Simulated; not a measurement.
{"formula": "Ba2CoMoO6", "space_group": "Fm-3m", "property": "relaxed structure and formation energy", "method": {"name": "r²SCAN+U (U = 2.3 eV on Co and 2.7 eV on Mo)", "program": "dft", "known_error": "On oxides and halides with a U in our tests, it missed measured formation enthalpies by 0.03 eV per atom and volumes by 1% on average. Its competing phases and elements may have used any of our builds. Put on one zero, their energies agreed within 0.13 meV per atom in nine of ten, but about one magnetic run in fifty ended in another state."}, "notes": ["A learned potential took the relaxation's first steps, and DFT finished it. No distortion of lower symmetry was looked for, except any that an order of spins or orbitals brings, so the crystal may be unstable against one.", "The hull is built from a list of measured and predicted phases of these elements, in the same method. Most of those were relaxed by a learned potential and then loosely by DFT, which in a few left the potential's cell as it was.", "The energies of the metals with a U, and of O₂, F₂ and Cl₂, each have a shift that is fitted to measured formation enthalpies.", "The formation energy is relative to bcc Ba, Co's fitted energy, Mo's fitted energy and O₂'s fitted energy.", "Its gap is called direct or indirect in the zone of the magnetic cell, which is twice as large as the crystal's primitive cell and folds its bands.", "In our tests on oxides, the gap in r²SCAN with a U missed measured ones by 0.5 eV on average, and was about as often too wide as too narrow.", "r²SCAN+U can choose the wrong magnetic order, or give one to a crystal that really has none."], "caution": "Some of these results are doubtful; see the notes after them.", "values": {"formation_energy_eV_per_atom": -2.499, "energy_above_hull_meV_per_atom": 0, "band_gap_eV": 2.19, "gap_is_direct": true, "least_direct_gap_eV": 2.19, "density_g_per_cm3": 6.56, "volume_Å3_per_atom": 13.31, "magnetic_order": "antiferromagnetic", "kind_of_order_is_decided_in_this_method": true, "net_moment_μB_per_formula_unit": 0.0, "dimensions_of_bonding": 3, "is_polar": false, "nearest_neighbours_Å": {"Mo–O": 1.93, "Co–O": 2.13, "Ba–O": 2.87}, "neighbours": {"Ba": "12 O at 2.87 Å [BaO₁₂ cuboctahedron]", "Co": "6 O at 2.13 Å [CoO₆ octahedron]", "Mo": "6 O at 1.93 Å [MoO₆ octahedron]", "O": "1 Mo at 1.93 Å, 1 Co at 2.13 Å (Mo–O–Co 180°) and 4 Ba at 2.87 Å"}, "shortest_distances_of_other_pairs_Å": {"Ba–Co": 3.51, "Ba–Mo": 3.51}, "lowest_mixture_of_other_formulas": [{"formula": "Ba2MoO5", "space_group": "Pna2_1", "share_of_atoms": 0.8, "formation_energy_eV_per_atom": -2.771, "structure_is_by_analogy": true}, {"formula": "CoO", "space_group": "P6_3mc", "share_of_atoms": 0.2, "formation_energy_eV_per_atom": -1.233, "structure_is_from": "the Materials Project"}], "energy_above_that_mixture_meV_per_atom": -36}, "measured": ["Measured at an unlisted temperature: a = 8.086 Å (Martínez-Lope et al., European Journal of Inorganic Chemistry, page 2463, 2002; COD 4031513). The relaxed volume is 0.7% larger. In the measured cell, the relaxed fractional coordinates put every atom within 0.01 Å of its measured place.", "Measured: volume 13.22 Å³/atom (diffraction)."], "structure": {"cell": {"a": 8.104}, "sites": [["Ba", "8c", 0.25, 0.25, 0.25], ["Co", "4a", 0, 0, 0], ["Mo", "4b", 0.5, 0.5, 0.5], ["O", "24e", 0.2623, 0, 0]], "relaxed_in": "r²SCAN+U (U = 2.3 eV on Co and 2.7 eV on Mo)", "before_relaxation": {"source": "a measured one from the Crystallography Open Database", "space_group": "Fm-3m", "cell": {"a": 8.086}, "sites": [["Ba", "8c", 0.25, 0.25, 0.25], ["Co", "4a", 0, 0, 0], ["Mo", "4b", 0.5, 0.5, 0.5], ["O", "24e", 0.2614, 0, 0]]}}, "notes_on_the_results": {"notes": ["Through its 12 O, Ba shares faces with 6 Ba, 4 Co and 4 Mo, and corners with 12 Ba. Through its 6 O, Co shares faces with 8 Ba, and corners with 6 Mo. Through its 6 O, Mo shares faces with 8 Ba, and corners with 6 Co.", "The CoO in the mixture lies 4 meV per atom below its usual form, which is in space group Fm-3m (COD 1533087).", "No other structure of this formula was found to lie lower.", "The relaxed crystal is itself among the listed phases, one from the Materials Project, and the Materials Project or the COD lists a sample in its space group.", "Occupations of the d shells' natural orbitals, out of 1 for each spin, with U = 2.3 eV on Co and 2.7 eV on Mo: Co, majority 1.00, 0.99 × 4 and minority 0.98 × 2, 0.12 × 2, 0.05; Mo, 0.41 × 2, 0.39 × 2, 0.38 in both spins.", "The electrons with a U may settle in several states, and this is the lowest that a search found in this cell. The orbitals with a U have less symmetry than the starting structure, and the atoms were free to follow."]}, "run_times": {"relaxation_and_ground_state": ["r²SCAN+U single point, 2 runs (10 atoms, 4×4×4 k-mesh, spin-polarised): 10 to 18 s each on 4 vCPUs (AMD EPYC).", "r²SCAN+U search for the lowest filling of the orbitals, 2 runs (spin-polarised, light settings): 13 s (20 atoms, 15 k-points) and 54 s (10 atoms, 16 k-points) on 4 vCPUs (AMD EPYC).", "r²SCAN+U single point, 9 runs: from 5 s (10 atoms, 4×4×4 k-mesh, light settings) to 19 s (20 atoms, 32 k-points, spin-polarised, light settings) on 4 vCPUs (AMD EPYC), summing to 1.8 min.", "r²SCAN+U relaxation, 2 runs (10 atoms, 4×4×4 k-mesh, spin-polarised): 9 s (3 steps) and 15 s (5 steps) on 4 vCPUs (AMD EPYC).", "r²SCAN+U relaxation, 3 runs (spin-polarised): from 10 s (10 atoms, 7×7×7 k-mesh, 2 steps) to 39 s (20 atoms, 200 k-points, 4 steps) on 16 vCPUs (AMD EPYC), summing to 60 s.", "r²SCAN+U single point with band energies, 3 runs (20 atoms, 200 k-points, spin-polarised): from 29 s (bands at 15 k-points) to 35 s (bands at 86 k-points) on 16 vCPUs (AMD EPYC), summing to 97 s.", "Together these used 57 vCPU-minutes."]}}